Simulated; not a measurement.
{"formula": "CuSiO3", "space_group": "Pmma", "property": "vacancy", "of": {"defect": "Si vacancy", "charge": 0}, "method": {"name": "r²SCAN+rVV10 supercell, relaxed in a fixed cell", "program": "dft", "known_error": "In 25 pure metals the vacancy's energy was 0.3 eV from the measured one on average and up to 1.1 eV off, and five vacancies other than O's in compounds with a gap were 0.2 to 1.1 eV too low; no alloy or metallic compound was checked, and of magnetic compounds only two oxides, whose O vacancies were 0.3 and 0.9 eV too high."}, "notes": ["Those differ slightly, which adds to the error of any difference between the runs, and can by itself fail a check.", "It is in an antiferromagnetic supercell of 120 atoms that repeats every 11.3 Å.", "In the compound the chemical potential of Si is at most its element's, and wherever it is lower, the vacancy costs less by as much.", "Only the neutral defect was calculated, though in a crystal with a gap a charged one may cost less.", "The remaining notes are on the crystal's structure and ground state.", "A non-collinear magnetic order, of which none was calculated, may be lower.", "Without a U, the gap in r²SCAN+rVV10 of a compound with moments on an open d shell can be several times too narrow.", "r²SCAN+rVV10 can choose the wrong magnetic order, or give one to a crystal that really has none."], "caution": "Some of these results are doubtful; see the notes after them.", "structure": {"cell": {"a": 8.578, "b": 2.833, "c": 4.613}, "sites": [["Cu", "2a", 0, 0, 0], ["Si", "2f", 0.25, 0.5, 0.4125], ["O", "2e", 0.25, 0, 0.6014], ["O", "4j", 0.0937, 0.5, 0.2165]], "relaxed_in": "r²SCAN+rVV10", "starting_structure": "a calculated one from the Materials Project"}, "values": {"formation_energy_with_its_atom_put_in_its_element_eV": 11.04, "the_same_with_no_atom_moved_eV": 14.28, "element_as": "Si (space group Fd-3m)", "change_of_net_moment_muB": null}, "ground_state": {"method": "r²SCAN+rVV10", "program": "dft", "energy_above_hull_meV_per_atom": 56, "magnetic_order": "antiferromagnetic"}, "notes_on_the_results": {"notes": ["A magnetic order or a slight distortion makes its Si atoms unlike, and this is the cheapest that was calculated.", "Relaxing moves the nearest atoms: 4 O by between 0.19 Å inwards and 0.50 Å outwards. The distances that shorten by 0.4 Å or more, to under 3.6 Å, are 4 Cu–O from 2.82 to 2.10 Å, 1 O–O from 2.68 to 1.40 Å, 4 Cu–Si from 3.73 to 3.16 Å, 4 Cu–O from 3.89 to 3.00 Å, 4 Cu–O from 3.96 to 3.48 Å, 1 Cu–O from 4.00 to 3.59 Å and 16 more, which may include new bonds.", "It has a net moment of 0.53 μB. This cell's electrons don't divide between the spins in whole numbers, as a lone defect's would, so its moment is unsure. The crystal's gap in r²SCAN+rVV10 is 1.76 eV, and the vacancy leaves 1.0 electrons in it, about 0.3 eV above the valence band, and 2.0 empty states in it, about 0.3 eV above the valence band, and 3.0 empty states in it, about 1.4 eV above the valence band. Further empty levels lie down to about 0.3 eV under the conduction band.", "Many real oxides, nitrides and halides trap a hole on one or two anions beside a cation's vacancy, and a functional without exact exchange tends to spread it. So such a vacancy's empty levels may lie much deeper in the gap, and nothing here shows that it is a shallow acceptor.", "A learned potential (PET-OMat) gave DFT its first guesses, and found no other low minimum by pushing the atoms around this vacancy. Ten further starting structures for DFT had a new bond or two between the vacancy's anions. Those gave no clearly lower form. Also relaxed: another Si from its first guess, at the same energy (its largest move is O's 0.72 Å and its shortest new contact is O–O at 1.42 Å); another Si from the undistorted crystal, 0.64 eV higher (its largest move is O's 0.53 Å, its shortest new contact is Cu–O at 2.11 Å and its highest filled level lies about 0.3 eV above the valence band); Si from the undistorted crystal, 0.70 eV higher (its largest move is O's 0.54 Å, its shortest new contact is Cu–O at 2.12 Å and its highest filled level lies about 0.5 eV above the valence band); Si from a starting structure with bonded anions, 1.96 eV higher; Si from a starting structure with bonded anions, 2.01 eV higher; another Si from a starting structure with bonded anions, 2.06 eV higher; another Si from a starting structure with bonded anions, 2.11 eV higher.", "The remaining notes are on the crystal's structure and ground state.", "An estimate puts this formula's other structure higher. It rests on a stored DFT result in the DFT code's r²SCAN, shifted by a fit to the scale of the DFT code's r²SCAN+rVV10. Only the shift depends on a structure that a learned potential relaxed."]}, "run_times": {"this_property": ["The learned potential PET-OMat, relaxations of a supercell with a vacancy (119 atoms, 2 defect positions): 4.2 min on 16 vCPUs (Intel Xeon).", "r²SCAN+rVV10 relaxation in a fixed cell, 15 runs (6 k-points, spin-polarised): from 1.7 min (119 atoms, 2 steps) to 9.8 min (119 atoms, 12 steps) on 16 vCPUs (AMD EPYC), summing to 68 min.", "r²SCAN+rVV10 single point, 18 runs (spin-polarised): from 13 s (40 atoms, 18 k-points) to 3.7 min (119 atoms, 18 k-points) on 16 vCPUs, summing to 31 min.", "r²SCAN+rVV10 relaxation in a fixed cell, with its SCF unconverged (119 atoms, 6 k-points, spin-polarised, 1 step): 39 min on 16 vCPUs (AMD EPYC).", "r²SCAN+rVV10 relaxation in a fixed cell (119 atoms, 6 k-points, spin-polarised, 19 steps): 3.5 h on 32 vCPUs (AMD EPYC).", "r²SCAN+rVV10 single point (119 atoms, 6 k-points, spin-polarised): 7.9 min on 16 vCPUs (AMD EPYC).", "Together these used 153 vCPU-hours.", "Its runs, timed or not, include those on the perfect crystal, but not any shared ones behind its element's energy."]}}